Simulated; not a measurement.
{"formula": "K4Hf5O12", "space_group": "P-3m1", "property": "dielectric response", "method": {"name": "r²SCAN perturbation theory, at 0 K", "program": "dft", "known_error": "In our tests against measurements, in r²SCAN, electronic permittivities under 5, in transition metals' compounds, were typically 10% off (4 crystals), and static ones under 20 were 4% off (85, mostly measured at room temperature)."}, "notes": ["The indices and the reflectance, at normal incidence, hold well below the gap and above the vibrations, and the polarisability is by Clausius and Mossotti's relation. A single permittivity is a mean over directions, and the single index and the reflectance follow from the mean electronic permittivity. The principal indices are listed lowest first, and the birefringence is their spread.", "Tensors have x along a and y in the plane of a and b, and a Born tensor is that of the atom at its site's listed position, with a row for each direction of the field. An element's sites are numbered in the structure's order.", "The listed frequencies are harmonic, at Γ and transverse, with each degenerate set given once. Stability away from Γ wasn't calculated.", "The values leave out spin–orbit coupling.", "The remaining notes are on the crystal's structure and ground state.", "The gap in r²SCAN is typically 20 to 30% too narrow, by our tests."], "caution": "Some of these results are doubtful; see the notes after them.", "structure": {"cell": {"a": 5.786, "c": 10.372}, "sites": [["K", "2c", 0, 0, 0.3221], ["K", "2d", "1/3", "2/3", 0.1126], ["Hf", "1a", 0, 0, 0], ["Hf", "2d", "1/3", "2/3", 0.4762], ["Hf", "2d", "1/3", "2/3", 0.7835], ["O", "6i", 0.1651, 0.8349, 0.8787], ["O", "6i", 0.4904, 0.5096, 0.6227]], "relaxed_in": "r²SCAN", "starting_structure": "a calculated one from the Materials Project"}, "values": {"static_permittivity": 15.0, "electronic_permittivity": 3.67, "ionic_permittivity": 11.4, "refractive_index": 1.92, "principal_refractive_indices": [1.906, 1.92, 1.92], "birefringence": 0.015, "reflectance_below_the_gap": 0.099, "electronic_polarisability_Å3_per_formula_unit": 33.8, "static_permittivity_tensor": [[15.7, 0, 0], [0, 15.7, 0], [0, 0, 13.6]], "electronic_permittivity_tensor": [[3.69, 0, 0], [0, 3.69, 0], [0, 0, 3.63]], "born_charges_e": [{"site": "K1", "mean": 1.17, "tensor": [[1.2, 0, 0], [0, 1.2, 0], [0, 0, 1.1]]}, {"site": "K2", "mean": 1.17, "tensor": [[1.18, 0, 0], [0, 1.18, 0], [0, 0, 1.15]]}, {"site": "Hf1", "mean": 6.13, "tensor": [[6.09, 0, 0], [0, 6.09, 0], [0, 0, 6.23]]}, {"site": "Hf2", "mean": 4.24, "tensor": [[4.39, 0, 0], [0, 4.39, 0], [0, 0, 3.95]]}, {"site": "Hf3", "mean": 5.15, "tensor": [[5.07, 0, 0], [0, 5.07, 0], [0, 0, 5.31]]}, {"site": "O1", "mean": -2.59, "tensor": [[-3.29, 1.09, 1.34], [1.09, -2.04, -0.78], [1.21, -0.7, -2.43]]}, {"site": "O2", "mean": -2.35, "tensor": [[-2.88, 1.01, 0.58], [1.01, -1.71, -0.33], [0.47, -0.27, -2.44]]}], "infrared_active_frequencies_cm-1": [76, 123, 141, 146, 155, 179, 209, 220, 247, 285, 306, 318, 365, 476, 480, 608, 691, 823], "permittivity_that_each_adds": [2.17, 0.4, 0.62, 0.0, 0.29, 0.08, 0.21, 1.73, 0.03, 0.2, 1.79, 1.72, 0.05, 1.03, 0.26, 0.64, 0.11, 0.05], "other_optical_frequencies_cm-1": [5, 93, 112, 119, 143, 147, 154, 165, 177, 180, 189, 193, 225, 230, 357, 408, 440, 487, 567, 643, 699, 898], "highest_polar_longitudinal_frequency_cm-1": 855}, "ground_state": {"method": "r²SCAN", "program": "dft", "energy_above_hull_meV_per_atom": 0, "magnetic_order": "none"}, "notes_on_the_results": {"notes": ["Of the 11.4 that the ions add to the mean permittivity, 2.17 comes from the vibration at 76 cm⁻¹ (kinetic energy 80% Hf and 12% O), 1.79 from that at 306 cm⁻¹ (84% O and 14% Hf) and 1.73 from that at 220 cm⁻¹ (90% O). The polar vibrations' mean frequency, weighted by what each adds and taken over inverse squares, is 146 cm⁻¹.", "The lowest optical vibration's kinetic energy is 100% O, and the highest one's 98% O.", "The lowest frequency is too near zero to tell whether the crystal would distort, since for such a vibration a real one under 20 cm⁻¹ can't be told from an imaginary one.", "The structure's symmetry forbids piezoelectricity."]}, "run_times": {"this_property": ["r²SCAN DFPT Γ-point phonons, permittivity and Born charges with their ground state (21 atoms, 36 k-points, further k-points of its own for the field's response): 4.2 min on 4 vCPUs (Intel Xeon Platinum 8488C)."]}}